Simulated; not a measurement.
{"formula": "Sc2Al", "space_group": "P6_3/mmc", "property": "relaxed structure and ground state", "method": {"name": "PBEsol", "program": "dft", "in_general": "The crystal is relaxed with density functional theory in a plane-wave PAW code, using PBEsol, a GGA functional, with spin. DFT starts from a learned potential's guess (PET-MAD or PET-OMat) where that lies near the starting structure, and from the starting structure too where the guess goes far. A few collinear magnetic orders are tried wherever a moment survives, and the relaxation keeps the starting symmetry unless such an order lowers it. All this is at 0 K, for perfectly ordered crystals, without zero-point energy, spin–orbit coupling, a Hubbard U or long-range dispersion forces."}, "structure": {"cell": {"a": 4.85, "c": 6.086}, "sites": [["Sc", "2a", 0, 0, 0], ["Sc", "2c", "1/3", "2/3", 0.25], ["Al", "2d", "1/3", "2/3", 0.75]], "relaxed_in": "PBEsol", "starting_structure": "a calculated one from the Materials Project", "before_relaxation": {"space_group": "P6_3/mmc", "cell": {"a": 4.893, "c": 6.161}, "sites": [["Sc", "2a", 0, 0, 0], ["Sc", "2c", "1/3", "2/3", 0.25], ["Al", "2d", "1/3", "2/3", 0.75]]}}, "values": {"volume_Å3_per_atom": 20.67, "density_g_per_cm3": 3.13, "formation_energy_eV_per_atom": -0.354, "band_gap_eV": 0.0, "magnetic_order": "none"}, "notes_on_the_results": {"notes": ["Relaxed Sc₂Al: space group P6_3/mmc, 6 atoms in the primitive cell, 20.67 Å³ per atom, 3.13 g/cm³", "Neighbours: Sc1 has 8 Sc (2 at 3.04 and 6 at 3.19 Å) and 6 Al at 3.19 Å. Sc2 has 5 Al (3 at 2.80 and 2 at 3.04 Å) and 6 Sc at 3.19 Å. Al has 11 Sc (3 at 2.80, 2 at 3.04 and 6 at 3.19 Å).", "Formation energy: −0.354 eV per atom, from hcp Sc (space group P6_3/mmc) and fcc Al (space group Fm-3m).", "Magnetism: no moments. No lower state came from starting with parallel or opposed spins.", "Band gap (PBEsol): none, so it is a metal. The density of states at the Fermi level, averaged over about 0.1 eV, is 1.35 per eV per atom."]}, "run_times": {"this_calculation": ["PBEsol single point, 16 runs: from 4 s (6 atoms, 384 k-points, light settings) to 17 s (12 atoms, 192 k-points, spin-polarised, light settings) on 4 vCPUs (AMD EPYC), summing to 2.3 min.", "PBEsol relaxation (6 atoms, 384 k-points, 6 steps): 12 s on 4 vCPUs (AMD EPYC).", "PBEsol single point with band energies (6 atoms, 448 k-points, bands at 162 k-points): 15 s on 4 vCPUs (AMD EPYC).", "Together these used 11 vCPU-minutes."]}}